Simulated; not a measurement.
{"formula": "Sr4AsCl5", "space_group": "C2/m", "property": "Bader charges", "method": {"name": "r²SCAN+rVV10, with Bader's analysis of the density", "program": "our DFT code", "known_error": "In our tests on over 100 crystals, our DFT code's and VASP's mean charges of an element differed by 0.01 e in the median, and by about 0.3 e at most, in perchlorates, where our DFT code's match a calculation with all the electrons."}, "notes": ["A Bader charge is not an oxidation state: in a salt it's usually smaller, and in an alloy it also counts how the atoms share the space.", "Our own script averages the atoms' charges, and gives any maximum of the density on a bond between two like atoms of a non-metal or metalloid to those atoms.", "The remaining notes are on the crystal's structure and ground state.", "The gap of a halide in r²SCAN+rVV10 is typically 25 to 35% too narrow, by our tests."], "values": {"mean_charges_e": {"Sr": 1.55, "As": -2.0, "Cl": -0.84}, "mean_basin_volumes_Å3": {"Sr": 19.8, "As": 44.9, "Cl": 34.3}}, "structure": {"cell": {"a": 18.401, "b": 4.454, "c": 7.586, "beta": 96.84}, "sites": [["Sr", "4i", 0.1473, 0, 0.8501], ["Sr", "4i", 0.4476, 0, 0.7351], ["As", "2a", 0, 0, 0], ["Cl", "2c", 0, 0, 0.5], ["Cl", "4i", 0.31, 0, 0.8923], ["Cl", "4i", 0.3505, 0, 0.3909]], "relaxed_in": "r²SCAN+rVV10", "starting_structure": "a calculated one from the Alexandria database"}, "ground_state": {"method": "r²SCAN+rVV10", "program": "our DFT code", "energy_above_hull_meV_per_atom": 48, "magnetic_order": "none"}, "notes_on_the_results": {"notes": ["The basins leave out 4% of the cell, where the density is under 0.001 electrons per bohr³."]}, "run_times": {"this_property": ["Our DFT code, r²SCAN+rVV10 single point with Bader charges (10 atoms, 144 k-points): 13 s on 16 vCPUs (Intel Xeon)."]}}